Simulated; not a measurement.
{"formula": "CsLiSi2O5", "space_group": "P2_1", "property": "spin–orbit splittings at the band edges", "method": {"name": "r²SCAN with spin–orbit coupling", "program": "dft", "known_error": "In our tests on 11 semiconductors with no atom heavier than tellurium, r²SCAN's split-off energies were typically 5% under the measured ones (in Carrier and Wei, arXiv:cond-mat/0403409), while its gaps are usually too narrow, and its spin splittings have had only one test against measurement (Sakano et al., arXiv:1205.3005)."}, "notes": ["The bands, and so the gap, were made self-consistent with spin–orbit coupling, with no atom moved.", "Coordinates of k are in the reciprocal axes of the conventional cell.", "The remaining notes are on the crystal's structure and ground state.", "The gap in r²SCAN is typically 20 to 30% too narrow, by our tests."], "structure": {"cell": {"a": 6.244, "b": 4.938, "c": 8.377, "beta": 95.42}, "sites": [["Cs", "2a", 0.0385, 0, 0.178], ["Li", "2a", 0.1282, 0.0071, 0.5858], ["Si", "2a", 0.3726, 0.4799, 0.4353], ["Si", "2a", 0.4482, 0.0418, 0.8883], ["O", "2a", 0.1535, 0.3624, 0.4855], ["O", "2a", 0.2123, 0.994, 0.8095], ["O", "2a", 0.369, 0.493, 0.2389], ["O", "2a", 0.4154, 0.7958, 0.4985], ["O", "2a", 0.4821, 0.3537, 0.9541]], "relaxed_in": "r²SCAN", "starting_structure": "a guess, made by putting other elements into another crystal's structure, and relaxing or resizing it with learned potentials"}, "values": {"r²SCAN_gap_without_the_coupling_eV": 5.59, "r²SCAN_gap_with_the_coupling_eV": 5.58, "valence_top_at": "near k = (0.42, 0, 0.33)", "conduction_bottom_at": "Γ", "valence_spin_splitting_meV": 5, "valence_spin_splitting_coefficient_α_eV_Å": "under 0.05", "conduction_spin_splitting_meV": 0, "conduction_spin_splitting_coefficient_α_eV_Å": "under 0.05"}, "ground_state": {"method": "r²SCAN", "program": "dft", "energy_above_hull_meV_per_atom": 0, "magnetic_order": "none"}, "notes_on_the_results": {"notes": ["Without the coupling, neither edge is a threefold level that lies clear of the other bands, so no split-off energy is given.", "Spins at the valence edge: the band's two branches lie 5.0 meV apart. The edge lies 0.158 Å⁻¹ from the zone-boundary point k = (0.5, 0, −0.5), where time reversal makes them meet, and 3.8 meV higher than the band there. Near that point they have no splitting that is linear in k, or one with a coefficient under 0.05 eV Å. The fit gives about 0.027, which is too small to be resolved here.", "Spins at the conduction edge: the band's two branches lie within 1 meV of each other. Near Γ they have no splitting that is linear in k, or one with a coefficient under 0.05 eV Å. The fit gives about 0.007, which is too small to be resolved here."]}, "run_times": {"this_property": ["r²SCAN+SOC single point with band energies (18 atoms, 36 k-points, with a search for the band edges over many further k-points): 33 s on 16 vCPUs (AMD EPYC)."]}}